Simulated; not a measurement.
{"title": "The residual resistivity of Nb3Al (A15) with a long-range order of 0.75", "composition, at.%": {"Al": 25.0, "Nb": 75.0}, "the perfect crystal": "Nb3Al (A15), Pm-3n (223)", "series": ["The residual resistivity of Nb3Al (A15) as it loses its order", "The residual resistivity of aluminides with a long-range order of about 0.75"], "method": "The Kubo–Greenwood formula, summed by our own script on the levels and velocities of plane-wave PAW DFT in VASP 6.6.1, in r²SCAN, PBEsol and LDA, all on structures that PBEsol relaxed at 400 eV on 2×2×2 k-points. Each method has one self-consistent run on each cell, on 8 other inequivalent k-points, at 400 eV, with a Gaussian smearing of 0.1 eV and the PBE PAW datasets Al and Nb_pv. The runs have no spin, and no moments were tried. A periodic cell conducts perfectly by itself, so each one's conductivity, as a mean over directions, was summed with an added scattering rate η of 0.1 to 0.5 eV (a Lorentzian's half width), and fitted to 1/(ρ + aη) + cη. The result is the cells' mean ρ, and the extrapolation is our own. The atoms are at rest, so it leaves out phonons, as well as grain boundaries, surfaces, spin–orbit coupling and localisation beyond the cell.", "structures found by": "Three supercells of different shapes each had 48 Al and 144 Nb sites. In each, 9 random atoms of each element swapped places. The long-range order is 1 less the shares of each element's sites that hold the other, so that 0 is random. Each cell was shaken and relaxed on the learned potential PET-MAD, and PBEsol then relaxed its atoms and its cell. The disorder is frozen in, and wasn't annealed. We didn't calculate whether the crystal would hold so much, or would hold it in this form, so a real film may instead have other defects, clusters or a second phase.", "our tests": "We compared about 680 of our results with about 3 defects for each 100 sites, in PBEsol, with the dilute limit by another method and program, which they needn't match exactly. In hosts with ample carriers, about 530 defects with no spin gave a median of 0.99 times that limit, with four fifths between 0.78 and 1.22 times, and all between 0.3 and 2.5. Another 70 weak scatterers, whose limit is under 5 µΩ·cm, gave 0.8 to 2.3 times, and 34 that were run with spin 0.2 to 1.9. In semimetals and other hosts with few carriers, 46 gave 0.1 to 3.3 times. That leaves out the cases that we call unresolved and ten whose guests lay in another place, and no larger amount was compared. The functionals share these errors, so their spread is no bound on them.", "lab check": "This method narrowly passed its lab check on crystals. r²SCAN (or PBEsol, for three with moments) was off by a factor of 1.32 on average, where our limit for passing is 1.35, against the measured residual resistivities of 21 crystals with 2 to 26% of vacancies or solutes. It gave 0.6 to 1.3 times the measured value, but 3.5 times for one nitride whose perfect crystal is unstable. It put in the right order all ten pairs that differ only in amount, and whose measured values differ by over 20%. None had interstitials or exchanged atoms, and none was of NiAl, TiN, Ru, Mo, Rh or Ir.", "doubts": ["The perfect crystal should give zero, but gives 9.8 µΩ·cm in r²SCAN, 10 µΩ·cm in PBEsol and 11 µΩ·cm in LDA, as the fit can take low transitions between a crystal's own bands for scattering. This value may be too high by about as much.", "Some of these results are doubtful; see the notes after them."], "results": {"r²SCAN": {"the residual resistivity, in µΩ·cm": 85.0, "the same from each cell alone, µΩ·cm": [89.5, 82.7, 82.9], "the same from η of 0.2 to 0.6 eV, µΩ·cm": 86.4, "the same for the perfect crystal, which should give zero, µΩ·cm": 9.8, "states at the Fermi level, per eV and atom": 0.92, "the perfect crystal's states there": 1.6, "energy over the perfect crystal, eV per atom": 0.014}, "PBEsol": {"the residual resistivity, in µΩ·cm": 83.0, "the same from each cell alone, µΩ·cm": [87.4, 80.5, 81.2], "the same from η of 0.2 to 0.6 eV, µΩ·cm": 84.3, "the same for the perfect crystal, which should give zero, µΩ·cm": 10.4, "states at the Fermi level, per eV and atom": 1.0, "the perfect crystal's states there": 1.7, "energy over the perfect crystal, eV per atom": 0.012}, "LDA": {"the residual resistivity, in µΩ·cm": 82.1, "the same from each cell alone, µΩ·cm": [86.5, 79.5, 80.4], "the same from η of 0.2 to 0.6 eV, µΩ·cm": 83.4, "the same for the perfect crystal, which should give zero, µΩ·cm": 10.6, "states at the Fermi level, per eV and atom": 1.0, "the perfect crystal's states there": 1.7, "energy over the perfect crystal, eV per atom": 0.012}}, "the methods' range, as % of their mean": 3, "the relaxed cells, in PBEsol": {"density, g/cm³": 7.34, "the perfect crystal's density, g/cm³": 7.37, "swelling over the perfect crystal with as many sites, % by volume (unsure by 0.5 points or more)": 0.4, "the largest principal strain of any cell against the perfect crystal, at equal volumes, % (unsure by up to 2 points)": 0.3, "rms move of the atoms from their sites, Å": 0.05, "shortest and typical distance from an atom of the first element to the nearest of the second, Å": {"Al–Al": [2.56, 2.92], "Al–Nb": [2.61, 2.85], "Nb–Nb": [2.49, 2.57]}}, "the first cell": {"vectors, Å": [[-0.001, -10.339, -10.319], [-0.007, -10.343, 10.323], [-15.542, -0.006, 0.004]], "atoms, Å": [["Al", -10.38, -15.52, 0.01], ["Al", -10.37, -10.28, -5.18], ["Al", -7.84, -7.71, -2.56], ["Al", -6.51, -10.31, -2.57], ["Al", -7.77, -7.76, 2.58], ["Al", -10.36, -10.38, 5.18], ["Al", -7.76, -7.74, 7.72], ["Al", -10.37, -15.52, 5.16], ["Al", -7.76, -12.95, 7.72], ["Al", -10.33, -2.59, -1.28], ["Al", -10.35, -5.13, 0.03], ["Al", -7.83, -12.88, -2.6], ["Al", -7.79, -14.2, -5.15], ["Al", -10.35, -10.36, -10.29], ["Al", -7.77, -18.06, 2.61], ["Al", -7.75, -19.4, 0.03], ["Al", -5.16, -10.32, -5.19], ["Al", -2.67, -7.75, -2.56], ["Al", -1.28, -10.38, -2.52], ["Al", -2.58, -7.71, 2.58], ["Al", -5.18, -10.35, 5.19], ["Al", -2.61, -7.8, 7.74], ["Al", -5.18, -5.18, -5.13], ["Al", -2.65, -2.58, -2.54], ["Al", -1.3, -5.11, -2.53], ["Al", -5.19, -5.16, 0.0], ["Al", -2.58, -12.93, -7.73], ["Al", -5.15, -5.21, 5.14], ["Al", -5.2, -0.07, 0.01], ["Al", -2.59, -7.79, -7.74], ["Al", -15.52, -15.51, -0.02], ["Al", -12.97, -12.95, 2.59], ["Al", -15.49, -10.36, -5.18], ["Al", -12.95, -7.78, -2.57], ["Al", -15.42, -7.78, -3.89], ["Al", -15.52, -10.34, 0.01], ["Al", -12.96, -7.8, 2.62], ["Al", -12.98, -6.45, 0.01], ["Al", -0.03, -10.35, 5.14], ["Al", -12.92, -18.09, -2.57], ["Al", -14.24, -10.36, 7.74], ["Al", -15.5, -15.54, 5.12], ["Al", -12.92, -12.96, 7.7], ["Al", -15.52, -5.16, 0.02], ["Al", -12.97, -12.91, -7.73], ["Al", -0.03, -5.18, 5.16], ["Al", -12.94, -12.93, -2.59], ["Al", -12.96, -18.11, 2.57], ["Nb", -7.8, -12.91, 2.6], ["Nb", -9.07, -15.53, 2.56], ["Nb", -6.49, -15.52, 2.61], ["Nb", -10.41, -12.96, 1.3], ["Nb", -10.42, -12.93, 3.87], ["Nb", -7.8, -11.6, -0.02], ["Nb", -7.81, -14.18, -0.04], ["Nb", -9.14, -10.3, -2.61], ["Nb", -10.39, -7.74, -3.83], ["Nb", -10.41, -7.74, -1.25], ["Nb", -7.8, -6.47, -5.14], ["Nb", -7.79, -9.02, -5.16], ["Nb", -10.42, -10.35, 0.0], ["Nb", -9.08, -10.3, 2.6], ["Nb", -6.46, -10.32, 2.58], ["Nb", -10.36, -7.73, 1.31], ["Nb", -10.37, -7.8, 3.89], ["Nb", -7.8, -6.43, 0.04], ["Nb", -7.8, -9.02, 0.0], ["Nb", -9.06, -10.34, 7.77], ["Nb", -6.51, -10.38, 7.74], ["Nb", -10.35, -7.83, 6.48], ["Nb", -10.34, -18.08, -1.26], ["Nb", -7.75, -6.51, 5.16], ["Nb", -7.79, -9.06, 5.16], ["Nb", -9.12, -5.13, -2.59], ["Nb", -6.51, -5.17, -2.57], ["Nb", -10.34, -12.94, 6.42], ["Nb", -7.77, -11.63, 5.21], ["Nb", -7.78, -14.22, 5.17], ["Nb", -7.76, -12.91, -7.71], ["Nb", -9.08, -5.17, 2.61], ["Nb", -6.47, -5.2, 2.59], ["Nb", -10.41, -2.58, 1.34], ["Nb", -10.36, -12.88, -6.43], ["Nb", -7.8, -1.35, -0.02], ["Nb", -7.77, -3.87, 0.02], ["Nb", -10.37, -5.21, 5.18], ["Nb", -9.05, -15.51, -2.57], ["Nb", -6.49, -15.51, -2.6], ["Nb", -10.38, -12.86, -3.87], ["Nb", -10.37, -12.96, -1.31], ["Nb", -7.78, -11.54, -5.15], ["Nb", -9.05, -10.31, -7.72], ["Nb", -6.49, -10.33, -7.75], ["Nb", -10.39, -18.09, 1.29], ["Nb", -10.35, -7.73, -6.47], ["Nb", -7.79, -16.76, -0.01], ["Nb", -5.19, -15.53, 0.01], ["Nb", -2.52, -12.94, 2.62], ["Nb", -3.87, -15.56, 2.63], ["Nb", -1.27, -15.56, 2.57], ["Nb", -5.17, -12.91, 1.29], ["Nb", -5.15, -12.94, 3.89], ["Nb", -2.57, -11.61, -0.04], ["Nb", -2.6, -14.23, -0.01], ["Nb", -3.89, -10.33, -2.59], ["Nb", -5.19, -7.77, -3.85], ["Nb", -5.23, -7.74, -1.3], ["Nb", -2.6, -6.49, -5.16], ["Nb", -2.59, -9.02, -5.13], ["Nb", -5.16, -10.28, -0.02], ["Nb", -3.85, -10.31, 2.62], ["Nb", -1.28, -10.3, 2.54], ["Nb", -5.14, -7.69, 1.29], ["Nb", -5.19, -7.8, 3.88], ["Nb", -2.61, -6.44, -0.03], ["Nb", -2.54, -9.02, -0.02], ["Nb", -3.93, -10.35, 7.79], ["Nb", -1.36, -10.37, 7.7], ["Nb", -5.19, -7.74, 6.45], ["Nb", -5.2, -18.13, -1.28], ["Nb", -2.56, -6.48, 5.19], ["Nb", -2.6, -9.07, 5.14], ["Nb", -3.95, -5.18, -2.56], ["Nb", -5.19, -12.94, 6.46], ["Nb", -5.23, -2.62, -1.29], ["Nb", -2.6, -11.66, 5.23], ["Nb", -2.56, -14.26, 5.24], ["Nb", -3.88, -5.15, 2.57], ["Nb", -1.27, -5.15, 2.58], ["Nb", -5.16, -2.59, 1.3], ["Nb", -5.17, -12.93, -6.42], ["Nb", -2.65, -1.31, 0.01], ["Nb", -2.58, -3.89, 0.02], ["Nb", -2.59, -12.95, -2.62], ["Nb", -3.91, -15.57, -2.61], ["Nb", -1.3, -15.58, -2.58], ["Nb", -5.21, -12.89, -3.87], ["Nb", -5.23, -12.86, -1.34], ["Nb", -2.56, -11.6, -5.14], ["Nb", -2.61, -14.21, -5.18], ["Nb", -3.89, -10.37, -7.75], ["Nb", -1.29, -10.35, -7.69], ["Nb", -5.21, -18.14, 1.29], ["Nb", -5.13, -7.73, -6.44], ["Nb", -2.56, -16.83, -0.01], ["Nb", -2.66, -19.42, 0.0], ["Nb", -14.25, -15.51, 2.55], ["Nb", -11.67, -15.54, 2.59], ["Nb", -15.51, -12.94, 1.29], ["Nb", -15.51, -12.93, 3.91], ["Nb", -13.01, -11.65, 0.02], ["Nb", -12.94, -14.23, -0.01], ["Nb", -14.2, -10.33, -2.55], ["Nb", -11.68, -10.34, -2.61], ["Nb", -15.54, -7.73, -1.28], ["Nb", -12.95, -6.49, -5.14], ["Nb", -12.97, -9.04, -5.19], ["Nb", -14.25, -10.37, 2.58], ["Nb", -11.68, -10.37, 2.63], ["Nb", -15.53, -7.77, 1.26], ["Nb", -0.01, -7.76, 3.87], ["Nb", -13.0, -9.09, 0.01], ["Nb", -11.58, -10.39, 7.74], ["Nb", -0.03, -7.77, 6.44], ["Nb", -15.53, -18.12, -1.31], ["Nb", -13.0, -6.5, 5.18], ["Nb", -12.92, -9.09, 5.22], ["Nb", -14.19, -5.2, -2.56], ["Nb", -11.67, -5.2, -2.55], ["Nb", -0.04, -12.98, 6.46], ["Nb", -15.49, -2.58, -1.3], ["Nb", -12.98, -11.65, 5.16], ["Nb", -12.93, -14.24, 5.17], ["Nb", -14.23, -5.18, 2.6], ["Nb", -11.66, -5.15, 2.57], ["Nb", -15.53, -2.61, 1.26], ["Nb", -0.01, -12.93, -6.45], ["Nb", -12.96, -1.29, -0.02], ["Nb", -12.94, -3.81, -0.02], ["Nb", -14.24, -15.48, -2.61], ["Nb", -11.64, -15.53, -2.56], ["Nb", -15.5, -12.91, -3.88], ["Nb", -15.52, -12.93, -1.32], ["Nb", -12.92, -11.61, -5.15], ["Nb", -13.01, -14.24, -5.18], ["Nb", -0.05, -10.35, 10.28], ["Nb", -14.28, -10.32, -7.76], ["Nb", -11.65, -10.37, -7.75], ["Nb", -0.01, -18.08, 1.25], ["Nb", -15.54, -7.79, -6.5], ["Nb", -12.94, -16.83, 0.0], ["Nb", -12.92, -19.43, -0.01]]}, "notes_on_the_results": {"doubts": ["In our other runs this crystal has imaginary harmonic phonons in PBEsol, though those hadn't converged with their meshes, and the perfect supercell's atoms moved little here. "]}, "run_times": ["relaxations with the learned potential PET-MAD, and not DFT, 4 runs (192 atoms): 16 to 37 s each on 4 vCPUs (AMD EPYC, Intel Xeon).", "PBEsol relaxation, in VASP, 4 runs (192 atoms): 1,041 to 5,594 s each on 32 vCPUs (AMD EPYC, Intel Xeon).", "r²SCAN single point with optical matrix elements, in VASP, 6 runs (192 atoms): 4,177 to 4,737 s each on 32 vCPUs (AMD EPYC, Intel Xeon).", "PBEsol single point with optical matrix elements, in VASP, 6 runs (192 atoms): 2,326 to 6,716 s each on 32 vCPUs (AMD EPYC, Intel Xeon).", "LDA single point with optical matrix elements, in VASP, 6 runs (192 atoms): 2,219 to 3,987 s each on 32 vCPUs (AMD EPYC, Intel Xeon)."]}